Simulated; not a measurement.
{"formula": "Bi2InTe4", "space_group": "R-3m", "property": "one free layer's structure and bands, and the energy to peel it off the crystal", "method": {"name": "r²SCAN+rVV10", "program": "dft", "known_error": "In our tests its exfoliation energies lay within the wide scatter of measurements for three crystals and 35% under the one measurement for a fourth, and of gapless layers only graphene has been compared, whose work function it put 0.3 eV too low."}, "notes": ["The layer's values leave out spin–orbit coupling.", "The shortest contact between the crystal's layers is Te–Te.", "The layer was relaxed with about 14 Å of vacuum between its images, keeping its symmetry, and wasn't tested for distortions or unstable vibrations. Its cell is converged to about 0.3% by its stress, with any steps made between relaxations in fixed cells.", "The space group and the ground state are the bulk crystal's, as are the sizes of the errors in the later notes, though their warnings about the method hold for the layer too."], "caution": "Some of these results are doubtful; see the notes after them.", "structure": {"free_layer": {"layer_group_in_its_standard_setting": "p-3m1", "cell": {"a": 4.341, "b": 4.341, "gamma": 120.0}, "columns": ["element", "x", "y", "height_Å"], "atoms": [["Bi", 0.3333, 0.6667, -3.899], ["Bi", 0.6667, 0.3333, 3.899], ["In", 0.0, 0.0, 0.0], ["Te", 0.0, 0.0, -5.639], ["Te", 0.6667, 0.3333, -1.805], ["Te", 0.3333, 0.6667, 1.805], ["Te", 0.0, 0.0, 5.639]], "relaxed_in": "r²SCAN+rVV10"}, "bulk_crystal": {"cell": {"a": 4.357, "c": 42.951}, "sites": [["Bi", "6c", 0, 0, 0.2432], ["In", "3a", 0, 0, 0], ["Te", "6c", 0, 0, 0.1306], ["Te", "6c", 0, 0, 0.3749]], "relaxed_in": "r²SCAN+rVV10", "starting_structure": "a calculated one from the Alexandria database"}}, "values": {"exfoliation_energy_meV_per_Å2": 19.9, "exfoliation_energy_meV_per_atom": 47, "exfoliation_energy_from_a_better_stacking_meV_per_Å2": 20.8, "layer_band_gap_eV": 0.0, "layer_states_at_fermi_level_per_eV_per_atom": 0.47, "layer_work_function_eV": 4.77, "layer_magnetic_order": "none", "layer_thickness_between_outermost_nuclei_Å": 11.28, "layer_strain_when_freed_percent": -0.4, "layer_spacing_in_the_crystal_Å": 14.32, "shortest_contact_between_layers_Å": 3.99}, "ground_state": {"method": "r²SCAN+rVV10", "program": "dft", "energy_above_hull_meV_per_atom": 36, "magnetic_order": "none"}, "notes_on_the_results": {"notes": ["By an estimate from runs of rigid layers, the crystal would gain 0.9 meV/Å² by sliding its layers to another stacking.", "The remaining notes are on the crystal's structure and ground state.", "Spin–orbit coupling takes the ground state's density of states at the Fermi level from 0.47 to 0.60 per eV per atom."]}, "run_times": {"this_property": ["r²SCAN+rVV10 single point, 5 runs (7 atoms, 845 k-points): 11 to 30 s each on 16 vCPUs (AMD EPYC), summing to 99 s.", "r²SCAN+rVV10 single point, 2 runs (7 atoms, 169 k-points, cell with vacuum): 15 to 20 s each on 4 vCPUs (AMD EPYC).", "r²SCAN+rVV10 relaxation in a fixed cell, 3 runs (7 atoms, 169 k-points, cell with vacuum): from 9 s (4 steps) to 13 s (5 steps) on 16 vCPUs (AMD EPYC), summing to 31 s.", "r²SCAN+rVV10 single point with band energies (7 atoms, 169 k-points, bands at 77 k-points, cell with vacuum): 12 s on 16 vCPUs (AMD EPYC).", "Together these used 40 vCPU-minutes."]}}